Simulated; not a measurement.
{"formula": "ZrPd5Pt2", "space_group": "Pbam", "property": "orbital make-up of the electronic states", "method": {"name": "r²SCAN, with Löwdin's projections of the states", "program": "our DFT code", "known_error": "In our tests on 61 crystals, our DFT code and VASP agreed within 0.05 eV on a centre and 1 point on a share nine times in ten, but another choice of orbitals often changes a share by 10 to 60% of itself, and typically moves a centre by 0.1 eV, or by 0.3 for an early metal's d and 0.7 for a metal's p."}, "notes": ["Our DFT code projects the states on free atoms' orbitals, made orthogonal by Löwdin's method, and our own script averages over energy, so counts and shares are approximate.", "A shell's centre is the mean energy of the middle 80% of its filled states, over all its element's atoms, and its marks are the means around their 10% and 90% points. Its count includes its share of the bonds, so a formally empty shell has one too.", "Energies are from the Fermi level, and states are counted down to −12 eV, or −17 for Zr 4d. A shell may have gaps between its marks, so its centre is a mean and needn't be a level. Weight in a distant band can pull a mark far out, and the centre too.", "Densities of states are of both spins, and are converged to about 5%, except beside narrow peaks and in dips. Those at the Fermi level are averaged over about 0.1 eV, so beside a steep edge they take in its tail.", "The rest of the states lies in shells that aren't named, such as most elements' outer s, or in no orbital, as between the atoms. Most metals' empty p shells aren't projected on, so their neighbours' counts and shares take in part of that weight.", "These states are calculated without spin–orbit coupling, which would split Pt 5d."], "structure": {"cell": {"a": 5.596, "b": 11.208, "c": 3.976}, "sites": [["Zr", "2a", 0, 0, 0], ["Pd", "2c", 0, 0.5, 0], ["Pd", "4g", 0.0041, 0.247, 0], ["Pd", "4h", 0.2502, 0.8738, 0.5], ["Pt", "4h", 0.2479, 0.6231, 0.5]], "relaxed_in": "r²SCAN", "starting_structure": "a calculated one from the Alexandria database"}, "values": {"filled_shells": {"Zr 4d": {"electrons_per_atom": 2.7, "centre_eV": -3.3, "lower_mark_eV": -5.3, "upper_mark_eV": -0.9}, "Pd 4d": {"electrons_per_atom": 9.3, "centre_eV": -2.73, "lower_mark_eV": -4.9, "upper_mark_eV": -0.7}, "Pt 5d": {"electrons_per_atom": 9.0, "centre_eV": -3.05, "lower_mark_eV": -5.0, "upper_mark_eV": -0.8}}, "states_at_the_fermi_level_per_eV_per_atom": 0.7, "mean_states_per_eV_per_atom_in_ranges_from_the_fermi_level": {"−1.5 to 0 eV": 1.34, "−0.3 to 0 eV": 1.02, "0 to 0.3 eV": 0.54, "0 to 1.5 eV": 0.4}, "shares_at_the_fermi_level_percent": {"Pd 4d": 55, "Pt 5d": 29, "Zr 4d": 4, "the rest": 12}, "states_at_the_fermi_level_per_eV_per_atom_of_its_element": {"Zr 4d": 0.22, "Pd 4d": 0.61, "Pt 5d": 0.82}}, "ground_state": {"method": "r²SCAN", "program": "our DFT code", "energy_above_hull_meV_per_atom": 17, "magnetic_order": "none"}, "notes_on_the_results": {"notes": ["Within 1.5 eV of the Fermi level the density of states, per eV and atom and averaged over about 0.1 eV, is highest (1.64) at the lower end of that range. Within 1.5 eV of the Fermi level it is lowest (0.26) at +0.55 eV."]}, "run_times": {"this_property": ["Our DFT code, r²SCAN single point with density of states (16 atoms, 252 k-points, 1,224-point k-mesh for the density of states): 98 s on 16 vCPUs (Intel Xeon)."]}}